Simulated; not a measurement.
{"formula": "TlCl", "space_group": "Pm-3m", "property": "the gap in a hybrid that is tuned to an exact condition in this crystal", "method": {"name": "an optimally tuned hybrid, starting from the crystal as relaxed in r²SCAN+rVV10", "program": "Our DFT code; Quantum ESPRESSO 7.5 and the patched development version 8.0dev_s227 for the tuning; Wannier90 4.0.3", "run_in": "an optimally tuned hybrid with spin–orbit coupling", "in_general": "It is a PBE-based variant of Wing et al.'s hybrid (arXiv:2012.03278). Exact exchange has a share 1/ε∞ at long range. At short range it is tuned until removing an electron from a valence Wannier function costs its level's depth. Elements beyond Ni bring spin–orbit coupling. On 16 simple solids' measured cells, ours missed measured gaps by 0.13 eV on average, 0.4 at worst, allowing for omitted zero-point motion. Quantum ESPRESSO gives the energies, Wannier90 the function, pydefect the images' term and our DFT code the bands. Our own scripts find the share and the function's level and spread, and take spin–orbit coupling and off-mesh edges from a simpler hybrid.", "caveats": ["With r²SCAN's permittivity in place of a hybrid's, this version's gaps lay 0.1 eV under the published method's on average in 16 solids, and 0.3 eV under at most."]}, "notes": ["The crystal as relaxed in r²SCAN+rVV10 was calculated, with no atom moved, in a hybrid based on PBE whose share of exact exchange changes smoothly with the distance between electrons, from one value to another, and is half-way at 1.3 Å. That distance, set by a range parameter of 0.2 per bohr, is held fixed. Quantum ESPRESSO and Wannier90 tuned the share, and our DFT code gave the bands.", "None of the solids behind this hybrid's stated error has an element beyond Ba, so its error here may be larger."], "caution": "Some of these results are doubtful; see the notes after them.", "values": {"band_gap_by_the_optimally_tuned_hybrid_in_eV": 2.85, "excess_of_the_least_direct_gap_over_the_band_gap_by_the_optimally_tuned_hybrid_in_eV": 0.34, "tuned_share_of_exact_exchange_at_short_range_in_%": 35.9, "spread_of_the_Wannier_function_that_it's_tuned_on_in_Å²": 1.99}, "structure": {"cell": {"a": 3.794}, "sites": [["Tl", "1a", 0, 0, 0], ["Cl", "1b", 0.5, 0.5, 0.5]], "relaxed_in": "r²SCAN+rVV10", "starting_structure": "a measured one from the Crystallography Open Database"}, "notes_on_the_results": {"notes": ["At long range the share is 19.6%, the inverse of the electronic permittivity, which by perturbation theory in r²SCAN is 5.11.", "The share at short range was tuned on a Wannier function of the topmost isolated valence bands (4 per formula unit). Of the functions nearest to Cl, which make up 58% of the levels near the valence top, it had the highest mean level in a first trial. Its centre is at Cl, and its spread is 1.99 Å². The functions nearest to Tl make up 42%, and tuning on one of them could move the gap by a few tenths of an eV or more.", "In exact theory, taking an electron out of the highest filled level costs just that level's depth. A solid's bands are too spread out to show whether a hybrid obeys this, so it is asked of the function. In a cell of 32 atoms, with 0.43 eV added for the hole's periodic images, taking the electron out cost 0.21 eV more than the depth at a share of 28%, and 0.03 eV less than the depth at a share of 37%. A straight line through those gives the tuned share, 35.9%. An error of a tenth in the images' term would move that by 1.6 points.", "Band gap in the tuned hybrid, with spin–orbit coupling: 2.85 eV, indirect, from X to R. The least direct gap is 3.19 eV, at X. Without the coupling the band gap is 3.37 eV, and direct."]}, "run_times": {"this_calculation": ["Our DFT code, r²SCAN DFPT permittivity and Born charges with their ground state (2 atoms, 256 k-points, 256-point k-mesh for the field's response in a reduced basis): 18 s on 4 vCPUs (AMD EPYC).", "pydefect, image-charge correction: 2 s on 4 vCPUs (AMD EPYC).", "Our DFT code, PBE-based global hybrid single point with band energies (2 atoms, 256 k-points, bands at 1 k-point): 5 s on 16 vCPUs (Intel Xeon).", "Our DFT code, range-separated hybrid single point (2 atoms, 256 k-points): 4 s on 16 vCPUs (Intel Xeon).", "Our DFT code, r²SCAN+SOC single point with band energies (2 atoms, 108 k-points, with a search for the band edges over many further k-points): 5 s on 4 vCPUs (AMD EPYC).", "Our DFT code, PBE-based global hybrid+SOC single point (2 atoms, 256 k-points): 12 s on 16 vCPUs (Intel Xeon)."]}}